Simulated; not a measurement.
{"formula": "Ra3CaAm2O9", "space_group": "P-3m1", "property": "magnetic ground state among collinear orders", "method": {"name": "r²SCAN", "program": "dft", "known_error": "On compounds of Ce, Yb and the actinides in our tests, it told rightly whether a magnet has a net moment or is an antiferromagnet in 29 of 41, and gave moments to 30 of 43 that have no magnetic order."}, "notes": ["The moments are spins alone, and a site's is that within a sphere whose radius is about 0.4 of its atom's shortest bond.", "A label such as O2 counts that element's sites, in the structure's order.", "The values with spin–orbit coupling rest on a further run, with no atom moved and the spins started along c. All the others leave it out.", "Nearly all the compounds of Am and Ra from which the hull is built are copies of like elements' compounds, so a missing competing phase is likelier than usual.", "A partly filled 5f shell has several states in r²SCAN, and a calculation can end in one that is up to 0.1 eV per atom above the lowest, with another gap and another ranking of the magnetic orders. In our tests against measurement, r²SCAN bound trivalent americium too weakly, by about 0.8 eV for each Am atom, and tetravalent by 0.4. So it can make americium divalent where it really isn't.", "The moments on americium are the spins alone, without the orbital moment, which opposes the spin and is usually as large or larger. The real moments on americium, and their order, may be quite different, or they may vanish.", "The fillings of the 5f orbitals in these states weren't compared, so some of the difference between them may not be a coupling of the spins.", "r²SCAN puts the filled 5f levels of americium too high and the empty ones too low, so the real gap may be much wider than r²SCAN's, as it was by 1.5 to 2 eV in our tests of three dioxides.", "With spin–orbit coupling a gap in r²SCAN is usually too narrow, so it needn't be nearer the real one than the gap without."], "caution": "Some of these results are doubtful; see the notes after them.", "structure": {"cell": {"a": 6.181, "c": 7.592}, "sites": [["Ra", "1a", 0, 0, 0], ["Ra", "2d", "1/3", "2/3", 0.3447], ["Ca", "1b", 0, 0, 0.5], ["Am", "2d", "1/3", "2/3", 0.8347], ["O", "3e", 0.5, 0, 0], ["O", "6i", 0.1751, 0.8249, 0.6767]], "relaxed_in": "r²SCAN", "starting_structure": "a guess, made by putting other elements into another crystal's structure, with its cell estimated from like compounds, by learned potentials and a fit to DFT's volumes"}, "values": {"magnetic_order": "antiferromagnetic", "kind_of_order_is_decided_in_this_method": true, "net_moment_μB_per_formula_unit": 0.0, "site_moments_μB": {"Am": [3.95, -3.95], "O2": [0.1, -0.1]}, "with_spin_orbit": {"sizes_of_spin_moments_μB": {"Am": 3.72}}, "without_it_on_the_same_k_points": {"sizes_of_spin_moments_μB": {"Am": 3.95}}, "list_of_orders": [{"order": "the ground state's order (spins opposed in all of the Am–Am pairs at 4.36 Å, none at 6.18 Å and all at 6.21 Å)", "energy_meV_per_magnetic_atom": -78}, {"order": "spins opposed in all of the Am–Am pairs at 4.36 Å, none at 6.18 Å and none at 6.21 Å", "energy_meV_per_magnetic_atom": -76}, {"order": "spins opposed in 2/3 of the Am–Am pairs at 4.36 Å, 2/3 at 6.18 Å and 1/3 at 6.21 Å", "energy_meV_per_magnetic_atom": -51}, {"order": "spins opposed in 2/3 of the Am–Am pairs at 4.36 Å, 2/3 at 6.18 Å and 2/3 at 6.21 Å", "energy_meV_per_magnetic_atom": -49}, {"order": "parallel spins", "energy_meV_per_magnetic_atom": 0}]}, "ground_state": {"method": "r²SCAN", "program": "dft", "energy_above_hull_meV_per_atom": 0}, "notes_on_the_results": {"notes": ["By their coarse meshes of k-points, the list's energies can be several meV off.", "Spins are opposed in all of the Am–Am pairs at 4.36 Å and in none at 6.18 Å. The spins form alternating (001) layers, 2.5 to 5.1 Å apart. The pairs that O bridges at over 140° are Am–O–Am at 4.36 Å (180°), all opposed.", "This is the lowest state found from eight collinear starts. The list's distances and energies, per Am, are from rougher runs with fewer k-points, on the structure relaxed from parallel spins. With the full k-points, and relaxed only where that promised a gain, this state lies 78 meV per Am below parallel spins. Relaxing this order promised next to no gain, so its structure is the one to which the parallel start relaxed. The list leaves out further states, from −25 up."]}}